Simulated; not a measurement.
{"formula": "Ac2AgUS6", "space_group": "R3", "property": "magnetic ground state among collinear orders", "method": {"name": "r²SCAN+rVV10", "program": "dft", "known_error": "On compounds of Ce, Yb and the actinides in our tests, it told rightly whether a magnet has a net moment or is an antiferromagnet in 29 of 41, and gave moments to 30 of 43 that have no magnetic order."}, "notes": ["The moments are spins alone, and a site's is that within a sphere whose radius is about 0.4 of its atom's shortest bond.", "A label such as S1 counts that element's sites, in the structure's order.", "The values with spin–orbit coupling rest on a further run, with no atom moved and the spins started along c. All the others leave it out. A small change in an actinide's spin doesn't show that the coupling matters little.", "A partly filled 5f shell has several states in r²SCAN, and a calculation can end in one that is up to 0.1 eV per atom above the lowest, with another gap and another ranking of the magnetic orders.", "The moments on uranium are the spins alone, without the orbital moment, which opposes the spin and is usually as large or larger. The real moments on uranium, and their order, may be quite different, or they may vanish.", "r²SCAN puts the filled 5f levels of uranium too high and the empty ones too low, so the real gap may be much wider than r²SCAN's.", "With spin–orbit coupling a gap in r²SCAN+rVV10 is usually too narrow, so it needn't be nearer the real one than the gap without."], "caution": "Some of these results are doubtful; see the notes after them.", "values": {"magnetic_order": "antiferromagnetic", "kind_of_order_is_decided_in_this_method": true, "net_moment_μB_per_formula_unit": 0.0, "site_moments_μB": {"U": [1.2, -1.2], "S1": [0.04, -0.04], "S2": [0.04, -0.04]}, "with_spin_orbit": {"sizes_of_spin_moments_μB": {"U": 1.08}}, "without_it_on_the_same_k_points": {"sizes_of_spin_moments_μB": {"U": 1.2}}, "list_of_orders": [{"order": "the ground state's order (spins opposed in all of the U–U pairs at 7.04 Å)", "energy_meV_per_magnetic_atom": -4.2}, {"order": "spins opposed in 2/3 of the U–U pairs at 7.04 Å", "energy_meV_per_magnetic_atom": -3.5}, {"order": "spins opposed in 1/3 of the U–U pairs at 7.04 Å", "energy_meV_per_magnetic_atom": -3.0}, {"order": "parallel spins", "energy_meV_per_magnetic_atom": 0}]}, "structure": {"cell": {"a": 7.261, "c": 16.962}, "sites": [["Ag", "3a", 0, 0, 0], ["Ac", "3a", 0, 0, 0.2314], ["Ac", "3a", 0, 0, 0.7456], ["U", "3a", 0, 0, 0.5127], ["S", "9b", 0.0058, 0.4059, 0.7686], ["S", "9b", 0.0254, 0.6167, 0.2714]], "relaxed_in": "r²SCAN+rVV10", "starting_structure": "a calculated one from the Alexandria database"}, "ground_state": {"method": "r²SCAN+rVV10", "program": "dft", "energy_above_hull_meV_per_atom": 88}, "notes_on_the_results": {"notes": ["By their coarse meshes of k-points, the list's energies can be several meV off.", "Spins are opposed in all of the U–U pairs at 7.04 Å and in none at 7.26 Å. The spins form alternating (001) layers, 5.7 Å apart. With its spins parallel, the net moment is 1.00 μB per formula unit, which counts the spin outside the spheres too.", "This is the lowest state found from five collinear starts. The list's distances and energies, per U, are from rougher runs with fewer k-points, on the structure relaxed from parallel spins. With the full k-points, and relaxed only where that promised a gain, this state lies 3.8 meV per U below parallel spins. Relaxing this order promised next to no gain, so its structure is the one to which the parallel start relaxed. The list leaves out the state without moments, which lies at +633."]}}